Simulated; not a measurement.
{"step": "AlHF2* → AlF2* + H*", "face": "Al₃Ta(110)", "about": "Part of a network of reactions for the thermal atomic layer deposition of Al3Ta on itself. The slab was cut from the crystal at rev-vdW-DF2's lattice (a = 3.846, c = 8.550 Å), and is 8.1 Å thick, with its lowest 57% of atoms held and Al outermost. In rev-vdW-DF2 it had the lowest surface energy of 23 endings of 9 low-index faces that aren't polar, each in its smallest cell, at chemical potentials midway between those of the film's equilibria with its two neighbouring solids. In rev-vdW-DF2's tests of this slab with Cl, CO and an adatom, a finer k-mesh than the energies' moved an energy of adsorption by up to 0.01 eV (0.7%), a wider cell (where the site was the same) by 0.01 eV (0.6%), and more held layers by 0.04 eV (2.3%), where the percentages are of those energies' mean size.", "method": "Plane-wave PAW DFT in our DFT code. rev-vdW-DF2 made the structures and vibrations, from starts that learned potentials proposed, and r²SCAN+rVV10, optB88-vdW and RPBE are single points on those structures. optB88-vdW is close kin to rev-vdW-DF2, so their agreement shows little, and RPBE has no dispersion, so it binds large fragments too weakly. A star marks what is adsorbed. Each fragment is alone in its cell on a clean face, where a film that grows is crowded and rough. Energies are electronic, with no zero-point energy unless they say so. The slab is Al66Ta18, with its lowest 48 atoms held, in a cell of 1.40 nm² by 25 Å, with a dipole correction. Its k-mesh is 2×2 shifted for structures and 3×3 for energies, which are extrapolated from a Gaussian smearing of 0.2 eV. Each energy had a search for lower electronic states. rev-vdW-DF2's also tested for a magnet, and the other methods have spin only where it found one. Wavenumbers are with the slab held still, so by the reduced mass the stretch of a bond to one of its atoms is too low, by up to about half where that atom is much the lighter. Reactants and products are each at their lowest found, and apart, from runs that aren't among those timed here. Free molecules and solids were relaxed in rev-vdW-DF2 too, in cells and meshes of their own, and each method has one cutoff for them and the slab. Atoms count as bonded within 1.22 times the sum of their covalent radii plus 0.1 Å, and hollows of different stacking aren't told apart.", "search": "The learned potential PET-MAD began 18 scans and 40 guesses with the bonds half made, and refined the lowest, which it also tried at 24 other places. Another learned potential climbed from 32 copies of the lowest tops. DFT tried 2 of the lowest paths, and a lower one may exist. Moves between sites and conformers are taken to be faster than the step. One calculator jumped between all these structures, which is the likely cause of any warning on its trajectory's energy.", "known_errors": ["Against 15 barriers of small molecules on Ru, Rh, Ir and NiAl, derived from measurements (three are those of functionals that match molecular beams, one of them RPBE), the mean absolute error was 0.41 eV (46% of the mean size) in rev-vdW-DF2, 0.50 (55%) in r²SCAN+rVV10, 0.35 (39%) in optB88-vdW and 0.16 (18%) in RPBE. On average rev-vdW-DF2 put the 7 from the gas 0.56 eV (77%) too low, the 5 splittings on the surface 0.29 eV (31%) too low and the 3 recombinations 0.28 eV (22%) too high. In rev-vdW-DF2, 29 differences between them of over 0.2 eV (0.87 on average) were 58% off, and 86% had the right sign. So rev-vdW-DF2 missed our pass mark (0.2 eV and 25%, with differences under 50% off and 85% right in sign). RPBE met it. Trends between faces are barely tested. No measured case had a halogen, a precursor or a large ligand, or was on Mo or a silicide.", "In all 26 whole reactions that were checked against tabulated enthalpies (of metal halides, carbonyls and RuO₄), all four methods put the way from the gaseous precursor to the film too far uphill, by a mean 1.6 to 1.9 eV a molecule (47% to 57% of the mean size). Their spread doesn't show this error, and how it's shared among the steps is unknown.", "A random 162 steps were searched again on PET-MAD alone, about three times as hard and from another seed. In rev-vdW-DF2 its top was over 0.1 eV lower (about 14% of a typical barrier) in 24, and that much higher in 11. Only 10 of the lower ones were converged saddles that lead to the products, and those were at most 0.5 eV lower.", "As a test of the program alone, VASP made r²SCAN+rVV10 single points on the same structures for 1099 steps of smaller fragments without spin. Its barriers differed from our DFT code's by a mean 0.004 eV (0.6% of their mean size), and by at most 0.03."], "outcome": "The top is a saddle that was converged on DFT's forces, with a negative curvature along its mode. DFT relaxations from its two sides gave the structures before and after it. Those could stop at 0.05 eV/Å, so either may be a shelf and no true minimum.", "top_above_the_reactants_eV": {"rev-vdW-DF2": 0.59, "r²SCAN+rVV10": 0.64, "optB88-vdW": 0.64, "RPBE": 0.51, "range": "0.13 eV, 22% of their mean size (0.05 eV without RPBE)"}, "top_above_the_free_molecule_eV": {"rev-vdW-DF2": -1.5, "r²SCAN+rVV10": -1.76, "optB88-vdW": -1.46, "RPBE": -1.03, "range": "0.73 eV, 51% of their mean size (0.30 eV without RPBE)", "signs": "agree"}, "reaction_energy_eV": {"rev-vdW-DF2": 0.75, "r²SCAN+rVV10": 0.8, "optB88-vdW": 0.79, "RPBE": 0.65, "range": "0.15 eV, 20% of their mean size (0.05 eV without RPBE)", "signs": "agree"}, "rates": {"about": "By transition-state theory, at kT/h over the highest in free energy of the top and the two sides, with no tunnelling, diffusion or count of equivalent paths. Where two fragments meet, a constant is per site, and is to be multiplied by both coverages. The adsorbate's atoms vibrate harmonically on a rigid slab, with imaginary modes and those under 50 cm⁻¹ raised to that, which understates the entropy of what is loosely bound.", "°C": [200, 300, 400], "forward": {"rev-vdW-DF2_zero_point_change_to_the_top_eV": -0.05, "rev-vdW-DF2_prefactor_over_the_top_at_300_°C_per_s": "2.3e+13", "log10_rate_constant_per_s": {"rev-vdW-DF2": [5.9, 7.3, 8.3], "r²SCAN+rVV10": [5.3, 6.8, 7.9], "optB88-vdW": [5.4, 6.9, 8.0], "RPBE": [6.9, 8.1, 9.0], "range": [1.6, 1.3, 1.1], "range_without_RPBE": [0.6, 0.5, 0.4]}}, "backward": "In every method its free energy only falls, so it's at the theory's ceiling of kT/h, about 1e13 per s.", "from_the_gas": {"about": "Of an ideal gas that is trapped at every collision, and then either leaves or takes this step, on 15 sites a nm².", "collisions_per_site_and_s_at_10_Pa": [9900.0, 9000.0, 8300.0], "log10_chance_per_collision": {"rev-vdW-DF2": [0.0, 0.0, 0.0], "r²SCAN+rVV10": [0.0, 0.0, 0.0], "optB88-vdW": [0.0, 0.0, 0.0], "RPBE": [0.0, 0.0, 0.0], "range": [0.0, 0.0, 0.0], "range_without_RPBE": [0.0, 0.0, 0.0]}}}, "in_rev-vdW-DF2": {"apart": {"AlHF2*": "Al to 4 Al and 1 Ta; F to 1 Al (×2)", "AlF2*": "Al to 4 Al and 1 Ta; F to 1 Al", "H*": "H to 2 Al"}, "along_the_path": {"before": {"eV_against_the_top_on_the_structures_mesh": -0.48, "parting_Al1–H4_Å": 1.8, "bonded": "Al to 3 Al and 1 Ta; F to 1 Al; H to 1 Al"}, "top": {"eV_against_the_top_on_the_structures_mesh": 0.0, "parting_Al1–H4_Å": 2.64, "bonded": "Al to 4 Al and 1 Ta; F to 1 Al; H to 1 Al"}, "after": {"eV_against_the_top_on_the_structures_mesh": -0.07, "parting_Al1–H4_Å": 2.88, "bonded": "Al to 4 Al and 1 Ta; F to 1 Al; H to 2 Al"}}, "at_the_top": {"bonds_to_the_slab_Å": {"Al1–Ta(s)": [2.63], "Al1–Al(s)": [2.79, 2.94, 2.95, 3.03], "F3–Al(s)": [1.92], "H4–Al(s)": [1.68]}, "own_bonds_Å": {"Al1–F2": 1.67, "Al1–F3": 1.84}, "bader_charge_e": -1.15, "bader_charges_e": {"Al1": 1.46, "F2": -0.88, "F3": -0.96, "H4": -0.77}, "work_function_eV": {"clean": 4.01, "with_it": 4.51}, "d_band_centre_of_the_bonded_atoms_when_clean_eV": 0.47, "largest_move_of_a_slab_atom_Å": 0.2, "wavenumbers_cm-1": "373i 72 102 113 162 197 231 328 479 571 792 1471", "structure_Å": "Al1 0.00 0.00 1.38; F2 0.77 0.38 2.81; F3 -1.12 -1.37 1.86; H4 -0.30 2.62 1.48; Ta(s) 0.12 0.09 -1.24; Al(s) 1.50 -2.07 -0.08; Al(s) -1.30 2.35 0.16; Al(s) -1.33 -2.09 0.09; Al(s) 1.45 2.28 0.01"}}, "notes": ["No barrier was sought between the gas and its adsorbed state.", "In rev-vdW-DF2, r²SCAN+rVV10, optB88-vdW, RPBE the top lies below the reactants or the products, so the barrier is only the rise to the higher of those."], "run_times": ["a search for a fragment's poses with the learned potential PET-MAD (88 atoms): 311 s on 16 vCPUs (AMD EPYC).", "a search for a step's saddles with the learned potential PET-MAD (88 atoms): 348 s on 16 vCPUs (AMD EPYC).", "rev-vdW-DF2 search for a saddle and its ends in our DFT code, with the learned potential PET-MAD choosing the steps (88 atoms): 507 s on 16 vCPUs (AMD EPYC).", "rev-vdW-DF2 relaxation of a slab in our DFT code (84 atoms): 35 s on 16 vCPUs (AMD EPYC).", "rev-vdW-DF2 single point on a slab in our DFT code, with a search for lower electronic states, 3 runs (84 to 88 atoms): 18 to 240 s each on 16 vCPUs (AMD EPYC).", "r²SCAN+rVV10 single point on a slab in our DFT code, with a search for lower electronic states, 2 runs (84 to 88 atoms): 126 to 147 s each on 16 vCPUs (AMD EPYC).", "optB88-vdW single point on a slab in our DFT code, with a search for lower electronic states, 2 runs (84 to 88 atoms): 29 to 55 s each on 16 vCPUs (AMD EPYC).", "RPBE single point on a slab in our DFT code, with a search for lower electronic states, 2 runs (84 to 88 atoms): 28 to 34 s each on 16 vCPUs (AMD EPYC).", "searches for saddles and their ends with a learned potential, and not DFT (88 atoms): 21 s on one shared H100.", "rev-vdW-DF2 force constants of an adsorbate by finite differences in our DFT code (88 atoms): 313 s on 16 vCPUs (AMD EPYC)."]}